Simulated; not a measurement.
{"formula": "Bi2SnSe4", "space_group": "R-3m", "property": "band gap under pressure", "method": {"name": "r²SCAN+rVV10, from cells of slightly less and more volume with the shape and atoms relaxed, at 0 K", "program": "dft", "known_error": "In our tests of r²SCAN on nine mostly stiff crystals without moments, the gap's dE/d ln V was on average 1.0 eV from the measured one and its dE/dP 7 meV per GPa, though a soft crystal's error per GPa can be many times that."}, "notes": ["Its molecules, chains or layers are only weakly bound to one another, so the modulus, and any slope per GPa, is rough.", "The remaining notes are on the crystal's structure and ground state.", "The ground state's two gaps alone don't show whether spin–orbit coupling has inverted the bands.", "Without spin–orbit coupling, the gap in r²SCAN+rVV10 of a compound of Pb, Bi or Po can be far wider than the real one, as it is in PbTe and Bi₂Te₃.", "With spin–orbit coupling a gap in r²SCAN+rVV10 is usually too narrow, unless the bands are inverted, so it needn't be nearer the real one than the gap without."], "caution": "Some of these results are doubtful; see the notes after them.", "structure": {"cell": {"a": 4.168, "c": 39.7}, "sites": [["Bi", "6c", 0, 0, 0.4265], ["Sn", "3a", 0, 0, 0], ["Se", "6c", 0, 0, 0.1318], ["Se", "6c", 0, 0, 0.2892]], "relaxed_in": "r²SCAN+rVV10", "starting_structure": "a calculated one, made by putting other elements into a structure from the Materials Project or the Crystallography Open Database and relaxing it with the learned potential PET-OMat"}, "values": {"gap_slope_with_pressure_meV_per_GPa": -142, "gap_slope_with_log_volume_eV": 4.94, "least_direct_gap_slope_with_log_volume_eV": 4.94, "hydrostatic_bulk_modulus_GPa": 34.9}, "ground_state": {"method": "r²SCAN+rVV10", "program": "dft", "energy_above_hull_meV_per_atom": 10, "band_gap_eV": 0.57, "band_gap_with_spin_orbit_eV": 0.09, "magnetic_order": "none"}, "notes_on_the_results": {"notes": ["With 2% less and more volume (steps of 0.02 in ln V), and the shape and atoms relaxed, the pressure changes by +0.78 and −0.61 GPa, which is a bulk modulus of 34.9 GPa. Each 1% of volume changes a by 0.18% and c by 0.63%.", "The r²SCAN+rVV10 gap changes by −99 meV when squeezed and by +99 meV when stretched, so dE/d ln V is 4.94 eV and dE/dP is −141.6 meV per GPa.", "The gap stays direct, so the least direct gap has nearly the same slope.", "Spin–orbit coupling more than halves the gap in r²SCAN+rVV10, so these values, which leave it out, may be far off."]}, "run_times": {"this_property": ["r²SCAN+rVV10 relaxation in a fixed cell, 7 runs (7 atoms, 196 k-points): from 6 s (1 step) to 13 s (4 steps) on 16 vCPUs (AMD EPYC), summing to 66 s.", "r²SCAN+rVV10 single point with band energies, 3 runs (7 atoms, 128 k-points, bands at 23 k-points): 10 to 11 s each on 4 vCPUs (AMD EPYC), summing to 32 s.", "Together these used 20 vCPU-minutes."]}}